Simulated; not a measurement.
{"formula": "V2MoO8", "space_group": "C2/m", "property": "electric field gradients and quadrupole couplings", "method": {"name": "r²SCAN", "program": "dft", "known_error": "In our tests on 74 crystals, 83 quadrupole couplings of various elements lay typically 10% from the measured ones, and within 25% four times in five, though small ones can be far off."}, "notes": ["The gradients are for atoms at rest. Vzz is the tensor's principal value of largest size. A coupling is the size of eQVzz/h, for the isotope's tabulated quadrupole moment Q (Stone, IAEA, INDC(NDS)-0833, 2021). A site's number counts its element's sites in the structure's order.", "The remaining notes are on the crystal's structure and ground state.", "A real form can lie above another if it is made at high pressure or temperature. DFT can also misrank two forms, as r²SCAN puts rutile above anatase, and hcp Co above bcc."], "caution": "The crystal's structure or ground state is in some doubt; see the notes after the results.", "values": {"sites": {"V": {"Vzz_1e21_V_per_m2": 3.5, "asymmetry": 0.29, "Vzz_axis": "along b", "isotope": "51V", "quadrupole_coupling_size_MHz": 4.4, "highest_NQR_line_MHz": 0.934}, "Mo": {"Vzz_1e21_V_per_m2": -6.51, "asymmetry": 0.57, "isotope": "95Mo", "quadrupole_coupling_size_MHz": 3.46, "highest_NQR_line_MHz": 0.984}, "O1": {"Vzz_1e21_V_per_m2": -1.34, "asymmetry": 0.58, "isotope": "17O", "quadrupole_coupling_size_MHz": 0.829, "highest_NQR_line_MHz": 0.235}, "O2": {"Vzz_1e21_V_per_m2": 3.69, "asymmetry": 0.35, "isotope": "17O", "quadrupole_coupling_size_MHz": 2.28, "highest_NQR_line_MHz": 0.669}, "O3": {"Vzz_1e21_V_per_m2": -4.55, "asymmetry": 0.31, "isotope": "17O", "quadrupole_coupling_size_MHz": 2.82, "highest_NQR_line_MHz": 0.83}, "O4": {"Vzz_1e21_V_per_m2": 1.01, "asymmetry": 0.38, "isotope": "17O", "quadrupole_coupling_size_MHz": 0.627, "highest_NQR_line_MHz": 0.183}, "O5": {"Vzz_1e21_V_per_m2": -7.08, "asymmetry": 0.64, "isotope": "17O", "quadrupole_coupling_size_MHz": 4.38, "highest_NQR_line_MHz": 1.23}}}, "structure": {"cell": {"a": 19.188, "b": 3.71, "c": 3.857, "beta": 90.21}, "sites": [["V", "4i", 0.1896, 0, 0.091], ["Mo", "2a", 0, 0, 0], ["O", "2b", 0, 0.5, 0], ["O", "2c", 0, 0, 0.5], ["O", "4i", 0.0987, 0, 0.0045], ["O", "4i", 0.189, 0, 0.5026], ["O", "4i", 0.2913, 0, 0.9935]], "relaxed_in": "r²SCAN", "starting_structure": "a calculated one from the Materials Project"}, "ground_state": {"method": "r²SCAN", "program": "dft", "energy_above_hull_meV_per_atom": 72, "magnetic_order": "none"}, "notes_on_the_results": {"notes": ["By Löwdin's projections, V's d orbitals hold 3.18 electrons, and dxy + dx²−y² − (dxz + dyz)/2 − dz² is +0.17, with z along the axis of Vzz. These counts move charge from anions to cations, so they compare only between sites with like neighbours, and to about 0.03 electron. A positive imbalance makes Vzz more positive, but uneven p orbitals, which aren't counted, often outweigh it.", "The remaining notes are on the crystal's structure and ground state.", "Another structure of this formula, one from the Materials Project in space group Cm, lies 48 meV per atom below the crystal.", "In r²SCAN, a gap as narrow as this crystal's is often half the real one, or less."]}, "run_times": {"this_property": ["r²SCAN single point with electric field gradients (11 atoms, 280 k-points): 9 s on 4 vCPUs (AMD EPYC).", "r²SCAN single point (11 atoms, 280 k-points): 11 s on 4 vCPUs (AMD EPYC).", "Together these used 80 vCPU-seconds."]}}